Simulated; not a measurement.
{"formula": "LaMnAl11", "space_group": "C2/m", "property": "altermagnetism and spin splitting", "method": {"name": "r²SCAN", "program": "dft", "known_error": "Its classing of a given order agreed with a second analysis for all 137 antiferromagnets in our tests, so it is as sure as the calculated order and structure."}, "notes": ["The remaining notes are on the crystal's structure and ground state.", "r²SCAN can give a metal moments that are too large, or that the real one lacks, and can choose the wrong order."], "structure": {"cell": {"a": 5.222, "b": 12.814, "c": 7.14, "beta": 110.58}, "sites": [["La", "2a", 0, 0, 0], ["Mn", "2d", 0, 0.5, 0.5], ["Al", "2c", 0, 0, 0.5], ["Al", "4e", 0.25, 0.25, 0], ["Al", "8j", 0.1091, 0.3897, 0.2311], ["Al", "8j", 0.1916, 0.1741, 0.361]], "relaxed_in": "r²SCAN", "starting_structure": "a calculated one from the Alexandria database"}, "values": {"is_altermagnet": false, "largest_spin_moment_within_a_sphere_μB": 2.76}, "ground_state": {"method": "r²SCAN", "program": "dft", "energy_above_hull_meV_per_atom": 16, "magnetic_order": "antiferromagnetic"}, "notes_on_the_results": {"notes": ["In the calculated order, spins are parallel out to 5.22 Å, and opposed in all of the Mn–Mn pairs at 6.92 Å and in all at 7.14 Å. The real crystal's pattern can be another.", "It isn't an altermagnet, since a translation takes one spin's atoms to the other's, which makes the two spins' bands the same at every k-point. None of the orders that were searched is one."]}}